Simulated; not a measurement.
{"material": "amorphous Zr₃₇La₃₁Al₂₅Si₇ oxide", "nominal_atomic_percent": {"Al": 9.19, "La": 11.4, "O": 63.24, "Si": 2.57, "Zr": 13.6}, "how_its_cells_were_made": "The learned potential PET-MAD-S 1.6 cooled 6 melts of about 99 atoms (starting temperature 3900 to 4300 K) at 86 to 96 K/ps, with its pressure corrected to DFT's, to 45% of their starting temperature, and then to 300 K in a few ps. VASP, in r²SCAN+rVV10 without spin, then relaxed each glass's atoms and volume at 0 K. Springs kept the hot anions from pairing. So fast a quench leaves more disorder than a real glass has, and the composition may really crystallise or unmix.", "cell": "Number 3 of 6. One cell's values scatter about the glass's.", "atoms_in_the_cell": {"Al": 9, "La": 11, "O": 62, "Si": 3, "Zr": 13}, "structure": {"method": "A learned potential's quench, last relaxed in r²SCAN+rVV10 by our DFT code.", "cubic_cell_side_angstrom": 10.892, "positions_angstrom": {"Al": [[6.1, 0.86, 2.43], [6.19, 6.15, 7.74], [1.6, 5.57, 2.2], [7.91, 7.35, 6.32], [2.33, 2.15, 8.08], [0.41, 10.49, 7.59], [0.37, 8.32, 2.86], [9.73, 10.41, 10.2], [10.69, 1.66, 5.99]], "La": [[9.51, 4.95, 1.69], [8.84, 10.04, 5.09], [10.14, 4.31, 8.6], [7.86, 3.23, 4.58], [3.96, 7.61, 0.8], [2.92, 5.66, 8.73], [10.82, 1.66, 2.67], [0.51, 7.71, 10.49], [2.24, 3.16, 0.17], [3.55, 2.27, 3.91], [5.33, 0.18, 10.23]], "O": [[9.44, 1.41, 4.59], [1.63, 3.69, 8.72], [0.24, 9.99, 9.31], [9.54, 10.86, 7.25], [7.1, 0.42, 1.04], [10.16, 3.2, 10.73], [8.72, 2.72, 2.11], [5.75, 6.1, 1.35], [6.0, 1.77, 8.39], [7.04, 0.47, 6.3], [9.14, 8.83, 10.77], [5.39, 6.97, 3.86], [9.56, 7.78, 5.98], [0.82, 3.95, 2.0], [9.86, 4.42, 4.04], [2.74, 7.87, 9.37], [1.42, 8.98, 1.58], [3.81, 8.49, 5.49], [6.56, 8.67, 0.21], [1.63, 1.2, 1.11], [1.25, 8.22, 4.43], [0.16, 6.71, 2.14], [3.09, 10.76, 6.85], [1.54, 5.29, 4.16], [1.37, 8.98, 7.1], [4.46, 0.92, 1.77], [5.05, 4.55, 7.67], [5.13, 10.02, 8.11], [9.38, 2.69, 6.82], [0.86, 2.82, 5.01], [2.13, 0.38, 3.57], [3.64, 3.76, 2.21], [2.99, 6.57, 2.67], [7.62, 7.63, 2.5], [8.38, 0.47, 9.58], [4.12, 4.66, 5.13], [2.47, 6.52, 6.53], [0.46, 10.85, 5.6], [9.68, 0.36, 0.87], [8.06, 3.08, 9.13], [9.25, 6.15, 10.48], [6.0, 2.5, 3.09], [3.49, 2.59, 6.71], [0.04, 5.08, 6.31], [9.76, 9.31, 2.89], [4.51, 4.24, 10.57], [7.58, 7.62, 8.08], [6.66, 5.59, 9.38], [4.79, 7.16, 7.85], [5.76, 2.73, 5.8], [6.89, 10.37, 3.31], [7.1, 4.99, 3.0], [0.83, 1.39, 7.58], [0.4, 6.52, 8.45], [6.57, 2.87, 0.33], [6.98, 8.54, 5.43], [4.62, 0.14, 4.8], [4.16, 9.17, 2.67], [2.02, 5.82, 0.32], [7.21, 5.73, 6.35], [3.38, 1.65, 9.38], [3.64, 9.8, 10.89]], "Si": [[0.36, 4.39, 4.87], [4.63, 3.73, 6.33], [6.51, 6.5, 2.78]], "Zr": [[8.53, 2.04, 0.19], [3.32, 6.52, 4.64], [3.56, 8.76, 7.73], [5.04, 0.74, 6.79], [6.05, 3.61, 9.38], [2.77, 10.55, 1.62], [2.22, 9.98, 5.13], [7.69, 7.34, 10.02], [8.12, 1.35, 7.76], [5.42, 9.16, 4.26], [0.51, 7.13, 6.55], [5.48, 4.02, 1.63], [8.07, 9.51, 1.61]]}}, "density": {"method": "The volume that VASP's r²SCAN+rVV10 gave after the learned potential's quench.", "known_error": "It was 4% from the measured density (root mean square) in 45 oxide glasses and dense films.", "g_per_cm3": 5.18}, "thermal_conductivity": {"method": "Calculated by the harmonic theory of Allen and Feldman, in r²SCAN+rVV10 without spin, by our plane-wave PAW DFT code. That relaxed the cell's atoms again at its volume, to 0.003 eV/Å, and found its force constants by perturbation theory, at 500 eV and Γ. They were interpolated to 4×4×4 wavevectors, with the long-ranged forces of the Born charges. A mode's diffusivity sums its couplings to the others by the heat flux, and we gave that sum's delta function a Gaussian's standard deviation of 1.2 meV, which is four spacings of the lower half of the modes. The modes have Bose–Einstein statistics, and the structure is frozen at every temperature. Anharmonicity, the long free paths of sound waves, any electrons' heat and a film's interfaces are left out.", "known_error": "It usually reads low, and it failed its check on films. For about 55 bulk oxide glasses at room temperature, it gave a median 0.8 of the measured value, and 0.65 to 1.1 for eight in ten. About a quarter of those were measured as diffusivities, which we multiplied by our own heat capacities. For 19 oxide and nitride films the median was 0.8 too, but that range was 0.5 to 1.6, and it predicted the changes between one laboratory's films no better than assuming none. In–Zn and In–Ga–Zn oxides read 0.45 to 0.75, and no oxide of Hf or Zr could be checked. Other temperatures are nearly unchecked, and the cold values can be much lower still, as Si₃N₄'s was at 100 K.", "at_300_k_w_per_m_k": 0.834, "along_x_y_and_z_at_300_k_w_per_m_k": [0.816, 0.881, 0.805], "by_temperature_w_per_m_k": {"100 K": 0.408, "150 K": 0.574, "200 K": 0.693, "250 K": 0.776, "300 K": 0.834, "400 K": 0.906, "500 K": 0.946, "600 K": 0.969}}, "dielectric_response": {"method": "Perturbation theory in r²SCAN+rVV10 by our DFT code, on a shifted 2×2×2 mesh, with the ions' part from the harmonic modes at Γ. One soft mode can dominate that part in a cell.", "known_error": "These weren't themselves checked against measurements. In 356 oxide cells both constants were a median 2% above those of a method in VASP, whose static constant erred by about 25% against measured oxides. That one was 1.6 to 1.8 times too high for five of nine films with much La or Zr, and only 0.4 to 0.6 of the four highest measured constants, those of Nb₂O₅, SrTa₂O₆, LaLuO₃ and a bismuth borate.", "electronic_dielectric_constant": 3.96, "static_dielectric_constant": 17.7, "mean_born_charges_e": {"Al": 2.9, "La": 4.16, "O": -2.34, "Si": 3.38, "Zr": 4.86}}, "run_times": ["r²SCAN+rVV10 relaxation, perturbation theory with a field and Allen–Feldman sums in our DFT code (98 atoms): 552 s on 16 vCPUs (AMD EPYC)."]}